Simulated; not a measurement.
{"formula": "Ti4O3N", "space_group": "Pm-3m", "property": "dilute substitutional solute", "of": {"solute": "Ag"}, "method": {"name": "r²SCAN supercell, relaxed in a fixed cell and corrected for its strain", "program": "dft", "known_error": "In pure non-magnetic metals, plain r²SCAN missed 22 measured heats of solution by 0.13 eV on average and up to 0.5, 32 changes of volume by 0.6 Å³ and up to 3.8, with transition metals' the worst, and 18 bindings with a vacancy by 0.07 eV and up to 0.2, and all three heats at saturation were 0.3 to 0.7 eV too high; no compound was checked; no magnet was checked in this functional."}, "notes": ["Those differ slightly, which adds to the error of any difference between the runs, and can by itself fail a check.", "One atom of Ag took the place of one of Ti or N or O in a ferrimagnetic supercell of 72 atoms that repeats every 9.5 Å, and the atoms were relaxed in the fixed cell. Each of four unlike sites was calculated.", "No site between the atoms was calculated. Each relaxation kept its starting symmetry, so a lower form with less would have been missed. Zero-point motion and the entropy of vibrations are left out.", "An element's sites are numbered in the order in which the structure lists them.", "The remaining notes are on the crystal's structure and ground state.", "Without a U, r²SCAN can turn an insulating oxide or halide with moments into a metal.", "r²SCAN can give a metal moments that are too large, or that the real one lacks, and can choose the wrong order."], "caution": "Some of these results are doubtful; see the notes after them.", "values": {"heat_of_solution_from_its_element_eV": null, "heat_of_solution_at_saturation_eV": null, "change_of_volume_Å3_per_solute_atom": null}, "structure": {"cell": {"a": 4.262}, "sites": [["Ti", "1a", 0, 0, 0], ["Ti", "3c", 0, 0.5, 0.5], ["O", "3d", 0.5, 0, 0], ["N", "1b", 0.5, 0.5, 0.5]], "relaxed_in": "r²SCAN", "starting_structure": "an ordered model of a disordered alloy, made by putting other elements into a structure from the Materials Project or the Crystallography Open Database and relaxing it with the learned potential PET-OMat"}, "ground_state": {"method": "r²SCAN", "program": "dft", "energy_above_hull_meV_per_atom": 207, "magnetic_order": "ferrimagnetic"}, "notes_on_the_results": {"notes": ["With the Ag on Ti1, a check fails. The crystal itself has a lower form, into which the defect lets it relax. With the atom put back, the supercell of 72 atoms relaxes to 15 meV per atom under the crystal, or 1.10 eV in all. There Ti has moved furthest, by 0.28 Å, and to within 0.1 Å the space group is R-3. It changes the moments of atoms over 5.2 Å away by up to 0.3 μB, so the supercell has left the crystal's magnetic state. So the numbers below are only as calculated, and none counts as a value.", "Its heat of solution on Ti1 is 0.06 eV, counted from fcc Ag (space group Fm-3m). That is for the growth of the host that favours the solute most, with a chemical potential, counted from the element at 0 K, of −1.00 eV for Ti, in equilibrium with solid TiN from the Materials Project and solid Ti₂O₃ from the Materials Project. It would be 3.31 eV on Ti2, 5.03 eV on N and 5.18 eV on O, in the growth that favours each. So those differences aren't site preferences. In a growth in which the host is poorest in Ti, the Ag prefers the site of Ti1 to that of N by 5.00 eV. In a growth in which the host is poorest in N, the Ag prefers the site of Ti1 to that of N by 4.93 eV. In a growth in which the host is poorest in O, the Ag prefers the site of Ti1 to that of N by 4.93 eV. None of the compounds of Ag that were calculated would form first in that growth, so the heat at saturation is the same. The higher that is, the less dissolves. The host lies 207 meV per atom above its competing phases, which set the chemical potentials. Its own atoms' are on average that much higher, and one element's may be several times that, which would shift the heats.", "Relaxing moves the nearest atoms: 6 O by 0.46 Å outwards on average. By the cell's stress and the host's bulk modulus, each atom of Ag would swell the crystal by 8.6 Å³, or 89% of a mean atom's volume. For the fixed cell's strain, 0.05 eV has been taken off its energy there. For so large a misfit, larger cells changed the heats by up to 0.2 eV in our tests. The Ag has next to no moment. It changes the crystal's net moment by −0.97 μB.", "With the Ag on Ti2, a check fails. The crystal itself has a lower form, into which the defect lets it relax. With the atom put back, the supercell of 72 atoms relaxes to 25 meV per atom under the crystal, or 1.77 eV in all. There Ti has moved furthest, by 0.28 Å, and to within 0.1 Å the space group is R-3. It changes the moments of atoms over 5.2 Å away by up to 0.7 μB, so the supercell has left the crystal's magnetic state. With the Ag on N, a check fails. The crystal itself has a lower form, into which the defect lets it relax. With the atom put back, the supercell of 72 atoms relaxes to 24 meV per atom under the crystal, or 1.72 eV in all. There Ti has moved furthest, by 0.28 Å, and to within 0.1 Å the space group is R-3. It changes the moments of atoms over 5.2 Å away by up to 1.4 μB, so the supercell has left the crystal's magnetic state. With the Ag on O, a check fails. The crystal itself has a lower form, into which the defect lets it relax. With the atom put back, the supercell of 72 atoms relaxes to 25 meV per atom under the crystal, or 1.77 eV in all. There Ti has moved furthest, by 0.28 Å, and to within 0.1 Å the space group is R-3. That bears on no value, but does on any figure above for that site or pair."]}, "run_times": {"this_property": ["Choice of a supercell: 2 s on 16 vCPUs (Intel Xeon).", "r²SCAN single point, 19 runs: from 27 s (72 atoms, 3×3×3 k-mesh, spin-polarised) to 14 min (72 atoms, 6×6×6 k-mesh, spin-polarised) on 16 vCPUs (AMD EPYC), summing to 77 min.", "r²SCAN relaxation in a fixed cell, 3 runs (72 atoms, 3×3×3 k-mesh, spin-polarised): from 3.5 min (16 steps) to 5.4 min (12 steps) on 16 vCPUs (AMD EPYC), summing to 14 min.", "r²SCAN relaxation in a fixed cell, with its SCF unconverged, 6 runs (72 atoms, 3×3×3 k-mesh, spin-polarised): from 11 min to 23 min (4 steps) on 16 vCPUs (AMD EPYC), summing to 95 min.", "r²SCAN relaxation in a fixed cell, 6 runs (72 atoms, 3×3×3 k-mesh, spin-polarised): from 55 min (11 steps) to 1.8 h (10 steps) on 32 vCPUs (AMD EPYC), summing to 7.5 h.", "r²SCAN relaxation in a fixed cell, 3 runs (72 atoms, 3×3×3 k-mesh, spin-polarised): from 15 min to 19 min (both of those: 6 steps) on 16 vCPUs (AMD EPYC), summing to 51 min.", "Together these used 302 vCPU-hours.", "Its runs, timed or not, include those on the perfect crystal, but not any shared ones behind its elements' energies and its competing phases."]}}